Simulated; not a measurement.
{"subject": "Segregation of Mo in place of Ni to the Σ5 (310)[001] symmetric tilt boundary of NiSi2 (fluorite)", "series": ["Guests in place of Ni at the Σ5 (310)[001] symmetric tilt boundary of NiSi2 (fluorite), in which the guest changes", "Mo in place of Ni at the grain boundaries of NiSi2 (fluorite), in which the boundary changes"], "method": "Plane-wave PAW r²SCAN, at a cutoff of 480 eV, with no spin–orbit coupling, zero-point energy or entropy. The periodic cell has 168 sites and one guest for every 0.92 nm² of the boundary, 10.1 Å from its images. Its size is fixed, and its second boundary, whose atoms are held, is 12.3 Å away. The learned potential PET-MAD proposed forms at the boundary from 47 starts. r²SCAN relaxed 7 of those forms, mostly the likeliest to be lowest. The perfect crystal, in a cell of 96 sites, was searched likewise. Throughout, the perfect crystal included, the guest replaces one Ni atom. It may prefer another sort of site, which isn't compared here. A guest beside a vacancy wasn't tried, and a large one may lie lower there. Relaxations ran to 0.015 eV/Å, looser than the program's default, on 4 k-points with a Gaussian smearing of 0.25 eV. Each energy is a single point on 28 k-points, at a smearing of 0.15 eV, with a search for lower electronic states, extrapolated to no smearing. In those the program solves a few k-points and interpolates to the rest, which isn't its default, and the search's trials take a coarser mesh. The other cells' meshes are about as dense. The other methods are such single points on r²SCAN's lowest structures, scaled to their own volume of NiSi2: PBEsol (360 eV, lengths × 1.0007) and RPBE (360 eV, lengths × 1.0174). Neighbours are an element's atoms up to 1.25 times as far as its nearest. A segregation energy is a form's energy less that of the guest's lowest form in the perfect crystal, so a negative one means that the boundary binds it. Whether the guest would dissolve or precipitate isn't tested.", "known_errors": "In our tests on 6 cases in conducting compounds, twice the area moved the lowest segregation energy by 0.03 eV on average (3% of the mean size, and at most 0.05 eV), and the change in the work of separation by 0.02 eV on average (2% of the mean size, and at most 0.03 eV). Harder searches on other potentials found a form over 0.05 eV lower, in the bulk or at the boundary, in 1 of 20 random cases, and on the faces in 1 of 20. The wider cells were of NiAl, RuAl and TiN, the searches were in those, ZrN and TaN, and neither had a silicide or an antisite. ", "lab_check": "Too few measurements could be compared to pass or fail our segregation energies in conducting compounds. Against the only one, a loosely measured free energy in NiAl, r²SCAN bound the guest too strongly, by 438% of the measured size.", "clean_boundary": {"method": "r²SCAN", "crystal": "fluorite", "sigma": 5, "disorientation_deg": 36.87, "energy_J_m2": 0.841, "excess_volume_A": 0.36, "roomiest_hole_radius_A": 2.58, "roomiest_hole_radius_in_the_bulk_A": 2.33, "repeat_in_coincidence_cells": 1, "found_by": "A search of 4,698 trials on interatomic potentials, ranked by the learned PET-MAD, varied the grains' slide, the boundary's number of atoms and its repeat, at the crystal's composition. r²SCAN relaxed the lowest candidates, and this is the lowest of those that ended soundly, or the simplest that ties with it."}, "in_the_perfect_crystal": [{"form": "in place of Ni", "r²SCAN": {"site_without_the_guest": {"neighbours": "8 Si at a mean 2.33 Å", "Voronoi_volume_A3": 11.0}, "guest_to_neighbours_A": {"Si": [2.43, 2.43, 2.43, 2.43, 2.43, 2.43, 2.43, 2.43]}, "guest_Voronoi_volume_A3": 12.4, "largest_move_of_the_host_A": 0.1, "guest_Bader_charge_e": -0.27, "guest_Hirshfeld_moment_muB": 0.0}, "PBEsol": {"guest_Hirshfeld_moment_muB": 0.0}, "RPBE": {"guest_Hirshfeld_moment_muB": 0.0}}], "at_the_boundary": [{"form": "off its site, 0.9 Å from the plane, with one Ni site left empty 2.7 Å away", "such_places_per_nm2": 2.18, "r²SCAN": {"site_without_the_guest": {"neighbours": "5 Si at a mean 2.38 Å and 3 Ni at a mean 2.55 Å", "Voronoi_volume_A3": 13.3}, "guest_off_that_site_A": 2.71, "guest_to_neighbours_A": {"Si": [2.46, 2.48, 2.49, 2.51, 2.53, 2.53, 2.59, 2.85], "Ni": [2.75, 2.8, 2.85, 2.93, 2.97]}, "guest_Voronoi_volume_A3": 13.1, "largest_move_of_the_host_A": 0.35, "guest_Bader_charge_e": 0.37, "guest_Hirshfeld_moment_muB": 0.0, "segregation_energy_eV": -0.96}, "PBEsol": {"guest_Hirshfeld_moment_muB": 0.0}, "RPBE": {"guest_Hirshfeld_moment_muB": 0.0}}, {"form": "in place of Ni, 1.0 Å from the plane (the roomiest site)", "such_places_per_nm2": 2.18, "r²SCAN": {"site_without_the_guest": {"neighbours": "7 Si at a mean 2.38 Å and 1 Ni at a mean 2.72 Å", "Voronoi_volume_A3": 13.3}, "guest_to_neighbours_A": {"Si": [2.43, 2.45, 2.45, 2.48, 2.5, 2.51, 2.66], "Ni": [2.89]}, "guest_Voronoi_volume_A3": 15.8, "largest_move_of_the_host_A": 0.21, "guest_Bader_charge_e": 0.15, "guest_Hirshfeld_moment_muB": 0.0, "segregation_energy_eV": -0.37}}, {"form": "in place of Ni, 0.9 Å from the plane", "such_places_per_nm2": 2.18, "r²SCAN": {"site_without_the_guest": {"neighbours": "7 Si at a mean 2.35 Å and 1 Ni at a mean 2.51 Å", "Voronoi_volume_A3": 11.9}, "guest_to_neighbours_A": {"Si": [2.39, 2.44, 2.46, 2.46, 2.46, 2.48, 2.51], "Ni": [2.96]}, "guest_Voronoi_volume_A3": 14.4, "largest_move_of_the_host_A": 1.22, "guest_Bader_charge_e": 0.04, "guest_Hirshfeld_moment_muB": 0.0, "segregation_energy_eV": -0.3}}, {"form": "in place of Ni, 1.9 Å from the plane", "such_places_per_nm2": 2.18, "r²SCAN": {"site_without_the_guest": {"neighbours": "7 Si at a mean 2.31 Å", "Voronoi_volume_A3": 11.7}, "guest_to_neighbours_A": {"Si": [2.37, 2.38, 2.39, 2.42, 2.46, 2.47, 2.48]}, "guest_Voronoi_volume_A3": 13.4, "largest_move_of_the_host_A": 0.19, "guest_Bader_charge_e": -0.08, "guest_Hirshfeld_moment_muB": 0.0, "segregation_energy_eV": 0.31}}, {"form": "in place of Ni, 2.3 Å from the plane", "such_places_per_nm2": 2.18, "r²SCAN": {"site_without_the_guest": {"neighbours": "8 Si at a mean 2.33 Å", "Voronoi_volume_A3": 11.0}, "guest_off_that_site_A": 0.69, "guest_to_neighbours_A": {"Si": [2.4, 2.4, 2.45, 2.5, 2.53, 2.57, 2.59, 2.74, 2.89], "Ni": [3.24, 3.81, 3.86, 3.88, 3.89, 3.91, 3.93]}, "guest_Voronoi_volume_A3": 14.0, "largest_move_of_the_host_A": 1.05, "guest_Bader_charge_e": 0.01, "guest_Hirshfeld_moment_muB": 0.0, "segregation_energy_eV": 0.42}}, {"form": "in place of Ni, 3.5 Å from the plane", "such_places_per_nm2": 2.18, "r²SCAN": {"site_without_the_guest": {"neighbours": "8 Si at a mean 2.34 Å", "Voronoi_volume_A3": 11.1}, "guest_off_that_site_A": 0.33, "guest_to_neighbours_A": {"Si": [2.4, 2.44, 2.47, 2.47, 2.49, 2.49, 2.53, 2.53]}, "guest_Voronoi_volume_A3": 13.4, "largest_move_of_the_host_A": 0.37, "guest_Bader_charge_e": -0.09, "guest_Hirshfeld_moment_muB": 0.0, "segregation_energy_eV": 0.53}}, {"form": "in place of Ni, 2.0 Å from the plane (the tightest site)", "such_places_per_nm2": 2.18, "r²SCAN": {"site_without_the_guest": {"neighbours": "7 Si at a mean 2.30 Å and 1 Ni at a mean 2.43 Å", "Voronoi_volume_A3": 10.7}, "guest_off_that_site_A": 0.37, "guest_to_neighbours_A": {"Si": [2.37, 2.41, 2.43, 2.46, 2.48, 2.49, 2.61], "Ni": [2.63, 3.28]}, "guest_Voronoi_volume_A3": 13.8, "largest_move_of_the_host_A": 0.51, "guest_Bader_charge_e": 0.02, "guest_Hirshfeld_moment_muB": 0.0, "segregation_energy_eV": 1.09}}], "lowest_form": {"segregation_energy_eV": {"r²SCAN": -0.96, "PBEsol": -0.98, "RPBE": -0.94}, "agreement": "The methods agree on the sign. In r²SCAN, PBEsol and RPBE the boundary binds the guest. They span 0.04 eV, or 4% of the largest."}, "cohesion": {"method": "The cell is parted at the weakest cut that was found for the clean boundary (others may be as weak) by 13 Å of vacuum, with a dipole correction, and relaxed. The change in the work of separation is the guest's energy on the faces less that in its lowest form at the boundary (Rice and Wang's measure), so a positive one strengthens it and a negative one embrittles it. This is ideal brittle parting, with no plasticity, and it matters only as far as the guest gathers there. r²SCAN relaxed 4 of the potential's forms on the faces.", "lab_check": "Too few measurements could be compared to pass or fail our changes to cohesion in conducting compounds. r²SCAN had the right sign for 0 of 2 guests that mechanical tests find to strengthen NiAl's boundaries, or for 2 of 2 with the guest left where the cut finds it. No other compound was checked.", "doubts": ["Some of these results are doubtful; see the notes after them."], "with_the_guest_in_its_lowest_form_on_or_just_under_either_face": {"form": "2.8 Å beneath the outermost plane of a face that ends in Ni, with one Ni site left empty 2.1 Å away", "r²SCAN": {"site_without_the_guest": {"neighbours": "4 Si at a mean 2.22 Å"}, "guest_off_that_site_A": 2.11, "guest_to_neighbours_A": {"Si": [2.39, 2.39, 2.42, 2.42, 2.65, 2.65, 2.66, 2.66], "Ni": [2.71, 2.75, 2.76, 2.76, 2.92]}, "guest_Voronoi_volume_A3": 12.5, "largest_move_of_the_host_A": 0.24, "guest_Bader_charge_e": 0.18, "guest_Hirshfeld_moment_muB": 0.0, "change_in_work_function_eV": -0.03, "segregation_energy_eV": -0.98}, "PBEsol": {"guest_Hirshfeld_moment_muB": 0.0}, "RPBE": {"guest_Hirshfeld_moment_muB": 0.0}, "change_in_work_of_separation_eV_per_guest": {"r²SCAN": -0.02, "PBEsol": -0.23, "RPBE": -0.07}}, "with_the_guest_left_where_that_cut_finds_it": {"form": "1.4 Å beneath the outermost plane of a face that ends in Ni, though open to the vacuum, with one Ni site left empty on the other face", "r²SCAN": {"site_without_the_guest": {"neighbours": "6 Si at a mean 2.30 Å"}, "guest_to_neighbours_A": {"Si": [2.43, 2.43, 2.45, 2.45, 2.48, 2.48], "Ni": [2.66, 2.75, 2.78, 2.79, 2.79]}, "largest_move_of_the_host_A": 1.43, "guest_Bader_charge_e": 0.24, "guest_Hirshfeld_moment_muB": 0.21, "change_in_work_function_eV": 0.02}, "PBEsol": {"guest_Hirshfeld_moment_muB": 0.0}, "RPBE": {"guest_Hirshfeld_moment_muB": 0.0}}, "notes_on_the_results": {"doubts": ["A form that counts on the faces moves three or more of the host's atoms by over 0.6 Å in this narrow cell, so its energy may depend on the coverage. ", "So its faces are metastable, and the value of a guest that disturbs them is unsure by up to about 0.9 eV."]}}, "structure": {"about": "The lowest form at the boundary, relaxed in r²SCAN, in Å, from the guest outwards. The boundary is normal to z.", "cell": [[5.386, 8.516, 0.0], [-5.386, 8.516, 0.0], [0.0, 0.0, 24.56]], "atoms": "Mo 0.00 0.00 0.00; Si -1.53 0.23 -1.92; Si 1.47 0.97 1.75; Si -1.53 0.95 1.72; Si -0.03 2.24 -1.13; Si 1.60 0.46 -1.90; Si -1.41 -1.87 0.96; Si 1.41 -1.81 1.20; Ni 2.74 -0.24 0.07; Ni -0.04 -0.85 2.67; Si 1.61 -2.04 -1.18; Ni -2.84 -0.28 -0.01; Ni -0.02 2.76 0.99; Ni 0.14 -1.21 -2.70; Si -1.41 -4.10 0.18; Si 1.49 2.97 -2.80; Si -1.42 2.97 -2.83; Si -3.96 0.35 -1.93; Si 1.43 -4.18 0.22; Si 4.04 0.14 -1.84; Si 4.03 0.91 1.73; Si -4.06 0.90 1.69; Si 4.04 -1.79 1.10; Si -4.02 -1.76 1.20; Si 1.31 0.02 4.36; Si 1.52 4.29 0.22; Si -1.35 3.39 2.75; Si -1.38 0.01 4.36; Si 1.28 3.40 2.78; Si -1.36 -2.50 3.62; Si -1.23 -0.47 -4.44; Si -1.48 4.39 0.14; Si 1.28 -2.53 3.67; Ni -2.63 1.21 -3.68; Si 1.42 -0.45 -4.46; Si -1.27 -2.95 -3.43; Ni 2.66 1.71 3.56; Ni 2.80 1.23 -3.66; Ni -2.73 1.70 3.56; Ni 2.68 -3.43 2.09; Ni -2.76 -3.41 2.10; Si 1.36 -3.01 -3.58; Ni -2.70 -3.88 -1.82; Ni 2.58 -4.00 -1.85; Ni 0.06 3.79 -4.45; Si -1.26 2.08 -5.32; Ni -0.02 -5.78 1.03; Si 1.41 2.08 -5.30; Si 4.00 0.03 4.38; Si -1.36 -5.09 2.75; Si 1.29 -5.11 2.79; Si -4.06 0.03 4.39; Si 1.31 2.59 5.27; Si -3.95 -0.46 -4.54; Si -1.42 2.58 5.28; Ni -0.04 0.88 6.04; Si 4.13 -0.45 -4.52; Ni 2.66 -1.65 5.32; Ni -0.05 -4.23 4.50; Ni 0.08 0.40 -6.18; Ni -2.71 -1.65 5.32; Ni -0.06 4.28 4.50; Ni -2.56 -2.16 -5.30; Si -1.34 -5.50 -2.76; Ni 2.76 -2.17 -5.26; Si 1.37 -5.63 -2.78; Ni 0.05 -4.72 -4.46; Si 1.17 6.35 -1.13; Ni -1.30 6.38 -1.15; Si -0.08 -6.55 -1.01; Si -1.31 5.51 -3.45; Si 1.45 5.50 -3.61; Si -3.98 2.10 -5.33; Si 1.30 -0.78 6.97; Si 1.30 -3.36 6.17; Si -1.37 -0.79 6.98; Si 1.29 5.99 3.70; Si -1.36 6.01 3.65; Si -1.39 -3.36 6.18; Si -1.27 -1.28 -7.03; Si 1.45 -1.29 -7.01; Si -1.26 -3.85 -6.12; Si 1.42 -3.86 -6.12; Si -1.27 4.68 -6.10; Ni 0.13 7.24 -2.93; Si 1.44 4.67 -6.11; Ni -2.61 2.96 -6.96; Si 1.31 -5.92 5.27; Ni 2.76 2.95 -6.96; Si -1.41 -5.92 5.28; Si -1.41 1.75 7.74; Si 1.27 1.75 7.77; Si -1.26 1.27 -7.88; Si 4.01 -0.78 6.97; Si 1.44 1.26 -7.88; Si -4.08 -0.78 6.97; Si -3.92 -1.28 -7.01; Si 1.30 5.16 6.17; Ni -0.02 7.69 2.72; Si -1.39 5.16 6.17; Si 4.09 -1.29 -7.00; Ni -0.01 -2.49 7.84; Ni 2.61 3.47 6.99; Ni -2.77 3.47 6.99; Ni 0.10 -2.99 -7.80; Si -1.25 -6.43 -5.32; Si 3.97 1.75 7.75; Si -3.95 1.27 -7.91; Si -4.11 1.75 7.78; Si 4.12 1.27 -7.91; Ni 2.64 0.09 8.61; Ni -2.75 0.09 8.62; Ni -2.60 -0.39 -8.72; Ni 2.78 -0.40 -8.71; Si -1.23 3.83 -8.59; Si 1.41 3.82 -8.63; Ni 0.10 5.54 -7.77; Ni -0.13 2.56 9.37; Si -1.39 -4.18 8.66; Ni -0.04 -7.63 6.04; Si -1.37 -1.58 9.52; Si 1.41 -1.68 9.50; Si -1.39 4.34 8.66; Ni 0.10 2.11 -9.56; Si -1.24 -2.10 -9.51; Si 1.43 -2.11 -9.53; Si -1.24 -4.69 -8.60; Ni -0.01 6.04 7.83; Si 1.33 -4.22 8.87; Si 1.42 -4.70 -8.64; Si 1.33 4.30 8.86; Ni 0.08 -8.10 -6.22; Si -3.97 -1.68 9.50; Si 4.02 -1.58 9.52; Si -1.45 0.91 10.37; Si -3.97 -2.10 -9.52; Si 1.43 1.18 10.46; Si -1.28 0.38 -10.59; Si 1.48 0.39 -10.58; Ni -0.13 -5.96 9.37; Si 3.93 0.91 10.37; Ni -2.60 -3.81 -10.20; Ni 2.80 -3.81 -10.20; Si -3.96 1.18 10.46; Ni -2.54 -3.25 10.46; Si 0.15 -0.66 11.25; Si -3.90 0.39 -10.59; Ni 2.85 -3.25 10.46; Si 4.11 0.38 -10.59; Ni 0.09 -1.45 -11.27; Ni 0.10 -6.40 -9.57; Si -1.23 6.42 -9.50; Si -1.28 3.05 -11.08; Si 1.45 3.03 -11.19; Si -1.23 3.42 11.14; Ni 1.26 3.44 11.16; Si -1.23 -5.10 11.14; Ni 1.26 -5.08 11.16; Si -1.29 -5.46 -11.08; Si -1.41 -2.99 -12.06; Si 1.45 -5.48 -11.19; Ni -2.54 1.56 -12.24; Si 1.51 -3.12 -12.12; Ni 2.85 1.56 -12.24; Ni 0.09 7.07 -11.27; Si -1.41 5.53 -12.06; Si 1.51 5.39 -12.12; Si 0.15 7.85 11.25"}, "run_times": ["relaxations with the learned potential PET-MAD, which propose the guest's sites, 3 runs (96 to 168 atoms): 45 to 310 s each on 16 vCPUs (Intel Xeon).", "r²SCAN relaxation, 15 runs (96 to 168 atoms): 52 to 761 s each on 8 vCPUs (AMD EPYC, AMD EPYC 9755, Intel Xeon).", "r²SCAN single point, with a search for lower electronic states, in the DFT code, 2 runs (96 atoms): 416 to 492 s each on 8 vCPUs (AMD EPYC, AMD EPYC 9755).", "PBEsol stresses of the perfect crystal, for its lattice, in the DFT code (3 atoms): 6 s on 16 vCPUs (AMD EPYC).", "PBEsol single point, with a search for lower electronic states, in the DFT code, 2 runs (96 atoms): 155 to 211 s each on 8 vCPUs (AMD EPYC, Intel Xeon 6975P-C).", "RPBE stresses of the perfect crystal, for its lattice, in the DFT code (3 atoms): 6 s on 16 vCPUs (AMD EPYC).", "RPBE single point, with a search for lower electronic states, in the DFT code, 2 runs (96 atoms): 210 to 211 s each on 8 vCPUs (AMD EPYC, AMD EPYC 9755).", "r²SCAN single point, with a search for lower electronic states, in the DFT code, 4 runs (168 atoms): 38 to 133 s each on one H100.", "r²SCAN single point, with a search for lower electronic states, in the DFT code, 7 runs (168 atoms): 521 to 1,958 s each on 16 vCPUs (AMD EPYC, Intel Xeon, Intel Xeon 6975P-C).", "PBEsol single point, with a search for lower electronic states, in the DFT code, 3 runs (168 atoms): 22 to 27 s each on one H100.", "PBEsol single point, with a search for lower electronic states, in the DFT code, 2 runs (168 atoms): 21 to 25 s each on one H200.", "RPBE single point, with a search for lower electronic states, in the DFT code, 3 runs (168 atoms): 21 to 50 s each on one H100.", "RPBE single point, with a search for lower electronic states, in the DFT code, 2 runs (168 atoms): 23 s each on one H200.", "r²SCAN relaxation (168 atoms): 20 s on one H200.", "r²SCAN relaxation, 3 runs (168 atoms): 119 to 304 s each on 16 vCPUs (AMD EPYC, AMD EPYC 9755).", "r²SCAN relaxation, 4 runs (168 atoms): 14 to 20 s each on one H100.", "r²SCAN single point, with a search for lower electronic states, in the DFT code (168 atoms): 51 s on one H200."]}